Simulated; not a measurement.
{"material": "amorphous SiO₂/largely crystalline HfO₂ with an oxide layer of 50% Ge and 50% Sr, at 3.6×10¹⁴ cations/cm²", "family": "thinner and thicker dipole layers between amorphous silica and largely crystalline hafnia", "design": {"dopant": "Sr", "codopant": "Ge", "share": 50, "cations": 4}, "added_cations_1e14_per_cm2": {"Ge": 1.81, "Sr": 1.81}, "method": "Learned potentials made this structure. NEP89 quenched the two films, and PET-MAD relaxed them, and then, with every mass set to 25 u, melted the middle of the stack at 5000 K, held it at 3200 K for 4.5 ps, cooled it to 1400 K in 9 ps and then to 100 K, and relaxed it. r²SCAN at 500 eV (PAW, Γ point, dipole correction) then relaxed it for up to 12 steps, towards 0.12 eV/Å. Atoms tagged 0 stayed where the potentials put them, and those tagged 2 moved as one body. The undoped stacks' and crystalline oxides' values were calculated beforehand in the DFT code, with the same PAW files. A threshold shift is the vacuum step of a blank, which is the same stack with a layer of HfO₂, less this stack's. The blank's layer has as many cations as this one. What HSE06 adds to the blank is taken from a blank with eight. No cell was tested for whether bonds still join the silica to the hafnia.", "check_against_measurements": "At this dose the method failed its check. With La, Al and Y, mean shifts from the blank were 0.165 V off, where predicting no shift gives 0.166, though the three came out in the measured order. From the stack with no layer, which wasn't the check's zero, they were 0.05 V off. The measured values were interpolated or scaled from other doses, and the other elements and quantities are unchecked at this one. No measured shift was compared for Ge. Measured with Sr alone, in other stacks: the most negative of five caps of unknown dose (Kirsch et al., Applied Physics Letters, 2008), whose shifts were 0.25 to 0.6 V in size (Sivasubramani et al., VLSI Symposium 2007).", "limits": "There is no silicon channel, gate metal or fixed charge, and the layer was put at the interface by hand. The potentials have no explicit long-range electrostatics. PET-MAD's energies favour large dipoles more than r²SCAN's do, so it probably exaggerates differences between layers. The slab's free faces can set its gap. The melt's height is fixed by an assumed volume for each oxide, which the added thickness mostly repeats.", "note": "This is one small glass. Its step scatters from glass to glass by 0.6 to 1.2 V, depending on the layer, so only the mean of many is a prediction. A state's shares are as the DFT code divides it among the atoms, and another division would give other shares.", "zero_of_the_shifts": "The blank only adds HfO₂ to HfO₂, which should shift nothing, yet its vacuum step lies 0.21 ± 0.05 V from that of the stack with no layer, for an unknown cause. So the zero of these shifts is unsure by about that much, and those from the blank were mostly more negative than the measured ones.", "threshold_shift_of_all_cells_V": {"mean": -0.44, "standard_error": 0.072, "cells": 128, "mean_from_the_stack_with_no_layer": -0.226}, "r2SCAN": {"vacuum_step_hafnia_less_silica_eV": -1.922, "slab_gap_eV": 3.712, "highest_filled_state_shares": {"O": 0.94, "Si": 0.04, "Hf": 0.0, "Sr": 0.02, "Ge": 0.0}, "lowest_empty_state_shares": {"O": 0.39, "Si": 0.0, "Hf": 0.61, "Sr": 0.0, "Ge": 0.0}, "threshold_shift_V": 0.043, "largest_force_left_eV_per_angstrom": 0.119, "dopants": {"Ge": {"effective_coordination_number": 3.99, "oxygen_bond_angstrom": 1.748, "share_of_its_oxygens_on_Si": 0.43, "share_of_its_oxygens_on_Hf": 0.43}, "Sr": {"effective_coordination_number": 5.03, "oxygen_bond_angstrom": 2.507, "share_of_its_oxygens_on_Si": 0.64, "share_of_its_oxygens_on_Hf": 0.73}}, "Si_O_Si_bridges": 44, "oxygens_on_one_Si": 8, "O_O_bonds": 0}, "structure_from_the_learned_potentials": {"cell_angstrom": [10.5, 10.5, 28.0], "elements": "O Si Si O O Si Si O O Si O O O O O O Si Si O O O O O Si O O O O O Si O O Si Si Si O O O O O Si O Si O O Si O Si O O O O O O Si Si Si O Si O Si O O O O O Si Si Si O O O O O Hf O O O O O Hf O Hf O Hf O O O O Hf O O O O O Hf O Hf Hf O Hf O O Hf Hf O O O O Hf O O Hf O O Hf Hf O Hf Hf O Hf Hf O O O Hf O O O O Hf O Hf O O Hf Hf O O O O O O Sr O O Sr O O Ge O O Ge", "tags": "1000100101101101111100110000111110100111001011001001100111001011001001112222122121212212112222211222212112121122122112121111112121122112221111111111111111", "positions_angstrom": [[0.454, 3.467, 10.566], [0.858, 0.258, 6.627], [0.683, 7.931, 6.28], [0.767, 7.976, 7.91], [4.674, 4.993, 11.868], [5.648, 7.048, 6.534], [1.409, 3.101, 6.692], [5.513, 7.216, 12.795], [6.904, 7.275, 5.482], [3.275, 1.102, 11.538], [9.854, 9.323, 13.027], [8.52, 2.298, 8.155], [1.613, 2.618, 14.375], [3.695, 2.528, 12.295], [2.857, 6.079, 7.999], [2.619, 0.24, 12.734], [4.487, 6.96, 14.07], [10.343, 9.346, 14.61], [8.805, 7.676, 11.214], [0.639, 7.247, 12.324], [10.346, 3.455, 6.434], [1.143, 9.414, 5.746], [8.992, 9.394, 15.55], [10.138, 8.403, 11.732], [4.306, 6.373, 5.878], [8.108, 4.556, 6.933], [7.948, 8.412, 7.566], [8.141, 2.042, 5.682], [6.742, 10.363, 12.07], [7.586, 2.552, 9.473], [9.783, 3.018, 12.955], [2.456, 8.571, 9.428], [5.33, 6.39, 11.372], [8.178, 8.204, 5.946], [6.077, 0.126, 10.674], [1.36, 10.481, 8.15], [1.685, 6.778, 5.752], [2.115, 1.435, 10.446], [6.36, 9.422, 9.568], [3.029, 7.116, 13.195], [8.206, 0.493, 6.235], [6.148, 6.028, 7.682], [9.631, 3.564, 11.472], [6.993, 0.261, 7.33], [2.153, 4.842, 12.571], [2.008, 6.431, 12.097], [1.627, 2.932, 8.28], [8.802, 3.104, 6.758], [0.099, 9.25, 10.392], [5.395, 8.51, 7.263], [6.852, 3.969, 9.184], [8.511, 2.66, 10.778], [4.494, 7.012, 10.116], [9.749, 0.4, 6.75], [2.838, 5.842, 6.405], [1.767, 2.898, 9.849], [8.374, 6.227, 10.674], [6.805, 6.107, 10.897], [6.639, 9.308, 7.999], [1.596, 1.596, 6.059], [3.4, 4.03, 11.783], [2.412, 4.269, 6.12], [3.018, 3.853, 10.223], [6.5, 1.452, 9.813], [9.667, 7.594, 5.756], [8.064, 9.692, 5.241], [3.014, 7.045, 9.377], [0.899, 9.18, 9.001], [7.376, 5.182, 8.251], [8.524, 6.006, 9.072], [9.194, 5.125, 11.508], [2.114, 6.31, 10.512], [4.569, 6.574, 20.948], [4.239, 8.324, 22.759], [3.09, 10.074, 22.333], [7.048, 4.824, 22.713], [9.463, 1.866, 15.511], [9.492, 8.327, 22.756], [7.09, 10.078, 20.753], [10.273, 4.587, 15.289], [0.426, 1.324, 21.226], [0.781, 6.481, 17.191], [5.683, 4.824, 21.234], [4.724, 8.22, 15.062], [3.093, 3.074, 22.33], [1.795, 4.83, 22.709], [5.858, 3.006, 16.969], [7.096, 6.568, 20.751], [4.455, 0.316, 10.819], [6.973, 10.078, 18.612], [4.566, 3.074, 20.94], [4.565, 10.077, 20.948], [9.818, 6.578, 20.943], [1.794, 1.324, 22.699], [9.491, 4.83, 22.759], [1.972, 10.053, 18.609], [3.35, 6.618, 16.972], [8.346, 6.575, 22.336], [5.681, 1.326, 21.238], [9.489, 1.32, 22.754], [8.345, 3.075, 22.341], [3.848, 1.128, 15.076], [1.841, 3.078, 20.747], [2.18, 3.13, 18.626], [4.638, 4.907, 17.061], [7.096, 3.075, 20.755], [5.822, 1.302, 19.116], [9.817, 3.078, 20.951], [3.164, 1.339, 18.631], [9.971, 1.447, 17.402], [9.811, 10.074, 20.938], [7.05, 8.324, 22.705], [10.106, 4.773, 17.332], [1.841, 10.072, 20.746], [1.845, 6.574, 20.746], [7.012, 2.921, 18.586], [7.16, 6.744, 18.57], [4.235, 1.329, 22.759], [4.491, 8.368, 17.181], [3.093, 6.573, 22.334], [3.397, 3.253, 16.897], [4.374, 1.357, 16.97], [2.149, 6.59, 18.683], [3.372, 4.878, 18.785], [0.736, 4.806, 19.106], [8.299, 8.588, 18.302], [0.432, 4.828, 21.232], [0.788, 3.023, 17.182], [1.798, 8.326, 22.703], [5.897, 6.66, 17.083], [0.639, 8.248, 19.041], [8.344, 10.074, 22.335], [7.047, 1.329, 22.714], [10.007, 8.174, 17.177], [5.831, 8.338, 19.054], [4.238, 4.82, 22.754], [0.43, 8.328, 21.228], [5.679, 8.326, 21.234], [8.793, 3.456, 17.966], [8.237, 1.074, 18.288], [6.195, 4.831, 18.942], [0.684, 1.373, 19.142], [5.83, 10.132, 16.944], [0.342, 10.093, 17.353], [1.81, 5.909, 15.068], [4.432, 5.559, 14.909], [0.931, 0.036, 14.786], [6.78, 9.577, 14.213], [3.232, 9.974, 16.996], [0.473, 7.998, 15.253], [2.304, 0.992, 14.288], [8.763, 6.299, 17.459], [3.193, 8.335, 18.857], [10.398, 2.975, 14.57]]}, "structure_after_r2SCAN": {"cell_angstrom": [10.5, 10.5, 28.0], "elements": "O Si Si O O Si Si O O Si O O O O O O Si Si O O O O O Si O O O O O Si O O Si Si Si O O O O O Si O Si O O Si O Si O O O O O O Si Si Si O Si O Si O O O O O Si Si Si O O O O O Hf O O O O O Hf O Hf O Hf O O O O Hf O O O O O Hf O Hf Hf O Hf O O Hf Hf O O O O Hf O O Hf O O Hf Hf O Hf Hf O Hf Hf O O O Hf O O O O Hf O Hf O O Hf Hf O O O O O O Sr O O Sr O O Ge O O Ge", "tags": "1000100101101101111100110000111110100111001011001001100111001011001001112222122121212212112222211222212112121122122112121111112121122112221111111111111111", "positions_angstrom": [[0.356, 3.436, 10.532], [0.858, 0.258, 6.627], [0.683, 7.931, 6.28], [0.767, 7.976, 7.91], [4.558, 4.951, 11.947], [5.648, 7.048, 6.534], [1.409, 3.101, 6.692], [5.36, 7.182, 12.861], [6.904, 7.275, 5.482], [3.155, 1.087, 11.56], [9.719, 9.382, 12.934], [8.52, 2.298, 8.155], [1.363, 2.658, 14.362], [3.538, 2.508, 12.347], [2.857, 6.079, 7.999], [2.444, 0.227, 12.734], [4.232, 6.977, 14.051], [10.043, 9.444, 14.539], [8.671, 7.673, 11.211], [0.48, 7.235, 12.286], [10.346, 3.455, 6.434], [1.143, 9.414, 5.746], [8.646, 9.47, 15.418], [10.006, 8.416, 11.685], [4.306, 6.373, 5.878], [8.108, 4.556, 6.933], [7.948, 8.412, 7.566], [8.141, 2.042, 5.682], [6.639, 10.381, 12.058], [7.529, 2.525, 9.441], [9.615, 2.94, 12.907], [2.438, 8.57, 9.458], [5.232, 6.337, 11.44], [8.178, 8.204, 5.946], [5.99, 0.139, 10.656], [1.36, 10.481, 8.15], [1.685, 6.778, 5.752], [2.022, 1.419, 10.445], [6.309, 9.433, 9.559], [2.849, 7.145, 13.097], [8.206, 0.493, 6.235], [6.148, 6.028, 7.682], [9.532, 3.525, 11.437], [6.993, 0.261, 7.33], [1.993, 4.848, 12.542], [1.844, 6.419, 12.02], [1.627, 2.932, 8.28], [8.802, 3.104, 6.758], [0.024, 9.224, 10.345], [5.395, 8.51, 7.263], [6.852, 3.969, 9.184], [8.43, 2.602, 10.754], [4.403, 6.952, 10.181], [9.749, 0.4, 6.75], [2.838, 5.842, 6.405], [1.695, 2.887, 9.85], [8.27, 6.206, 10.711], [6.713, 6.036, 10.994], [6.639, 9.308, 7.999], [1.596, 1.596, 6.059], [3.268, 4.015, 11.831], [2.412, 4.269, 6.12], [2.933, 3.84, 10.265], [6.401, 1.457, 9.772], [9.667, 7.594, 5.756], [8.064, 9.692, 5.241], [2.959, 7.026, 9.382], [0.899, 9.18, 9.001], [7.376, 5.182, 8.251], [8.457, 6.031, 9.11], [9.119, 5.092, 11.5], [1.965, 6.298, 10.442], [4.099, 6.636, 20.87], [3.769, 8.386, 22.681], [2.62, 10.136, 22.256], [6.578, 4.886, 22.635], [9.114, 1.94, 15.452], [9.022, 8.389, 22.679], [6.621, 10.14, 20.676], [9.951, 4.632, 15.195], [-0.043, 1.386, 21.149], [0.352, 6.529, 17.093], [5.214, 4.886, 21.157], [4.372, 8.261, 15.029], [2.624, 3.136, 22.253], [1.326, 4.892, 22.632], [5.47, 3.086, 16.903], [6.626, 6.63, 20.674], [4.366, 0.327, 10.86], [6.534, 10.141, 18.539], [4.097, 3.136, 20.862], [4.095, 10.139, 20.871], [9.348, 6.64, 20.866], [1.324, 1.386, 22.622], [9.021, 4.892, 22.682], [1.526, 10.125, 18.538], [2.922, 6.683, 16.908], [7.877, 6.637, 22.259], [5.212, 1.389, 21.16], [9.019, 1.382, 22.677], [7.875, 3.138, 22.264], [3.563, 1.162, 15.072], [1.371, 3.14, 20.669], [1.744, 3.203, 18.563], [4.236, 4.96, 17.016], [6.627, 3.137, 20.677], [5.357, 1.373, 19.017], [9.347, 3.14, 20.873], [2.702, 1.401, 18.595], [9.531, 1.528, 17.352], [9.341, 10.137, 20.86], [6.58, 8.386, 22.627], [9.684, 4.835, 17.22], [1.371, 10.134, 20.668], [1.376, 6.636, 20.669], [6.6, 2.989, 18.518], [6.733, 6.816, 18.494], [3.766, 1.391, 22.681], [4.051, 8.43, 17.125], [2.623, 6.636, 22.257], [3.001, 3.3, 16.877], [3.986, 1.428, 16.984], [1.693, 6.648, 18.602], [2.928, 4.957, 18.725], [0.278, 4.873, 19.025], [7.838, 8.657, 18.168], [-0.038, 4.891, 21.154], [0.379, 3.088, 17.108], [1.328, 8.388, 22.626], [5.478, 6.728, 17.03], [0.165, 8.294, 18.959], [7.875, 10.136, 22.258], [6.577, 1.391, 22.636], [9.574, 8.234, 17.089], [5.381, 8.407, 18.985], [3.768, 4.882, 22.676], [-0.039, 8.39, 21.151], [5.209, 8.388, 21.157], [8.394, 3.516, 17.924], [7.774, 1.147, 18.196], [5.748, 4.898, 18.869], [0.221, 1.448, 19.076], [5.418, 10.183, 16.875], [-0.103, 10.164, 17.3], [1.425, 6.066, 14.964], [4.104, 5.592, 14.902], [0.632, 0.13, 14.755], [6.388, 9.746, 14.24], [2.815, 10.052, 16.956], [0.146, 8.103, 15.22], [2.04, 1.033, 14.246], [8.338, 6.361, 17.389], [2.726, 8.394, 18.791], [10.142, 2.997, 14.541]]}, "run_times": ["melt and quench of 2 cells with the learned potential PET-MAD, 64 runs (154 atoms): 1,842 to 5,367 s each on 4 vCPUs (AMD EPYC, Intel Xeon).", "r²SCAN relaxation, 128 runs (154 atoms): 109 to 813 s each on 16 vCPUs (AMD EPYC, Intel Xeon).", "HSE06 single point, 4 runs (154 atoms): 447 to 645 s each on 16 vCPUs (AMD EPYC)."]}